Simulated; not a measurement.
{"property": "XPS core-level shifts at a defect", "host": "monoclinic ZrO₂", "formula": "ZrO2", "space_group": "P2_1/c", "defect": "Al on a site of Zr next to N on a site of O", "symbol": "Al_Zr–N_O(+2)", "charge": 2, "series": ["Core-level shifts of Al in monoclinic ZrO₂", "Core-level shifts of N in monoclinic ZrO₂", "Core-level shifts of the host's atoms around a guest on a site of Zr next to N on a site of O in monoclinic ZrO₂"], "method": "Every value is calculated by DFT, and not measured, in the plane-wave PAW program VASP 6.6.1. The cell has 144 sites, on a lattice from r²SCAN in our DFT code, with one mean-value k-point, a cutoff of 410 eV and the PAW files Al_GW, N, O and Zr_sv. The start is the lowest state of this charge in an earlier search of many sites, shapes and spins, in r²SCAN and HSE06. Its relaxation is in the meta-GGA r²SCAN, as a closed shell. That state's bonds, charges and core levels are used to choose at most three atoms, within 5.5 Å of the defect. On that structure, r²SCAN, the screened hybrid HSE06 and the GGA PBEsol give each one's binding energy as the difference of two total energies (ΔSCF), without and with a whole core hole. Its electron leaves the cell, the valence electrons relax, and the atoms and the other core electrons are held. The hole has no spin, and there is no spin–orbit coupling. Such an energy holds a constant of the PAW file, so only its shift is given, from a reference in the same supercell. Our own code aligns each cell with the perfect one by its far atoms' core levels, and takes out the potential of a charged defect's images, as Kumagai and Oba's point charges (Phys. Rev. B 89, 195205) in the crystal's calculated static permittivity. Bader charges are from critic2, with the smooth valence density summed in the whole density's basins, so they can differ from all-electron ones. The warm-ups start from neutral atoms' density, which in a charged cell draws a harmless warning from VASP's mixer (BRMIX).", "definitions": "A positive shift is to a higher binding energy. It's that between two peaks of one sample, with one Fermi level, in the limit of few defects. A defect that moves the Fermi level also moves all the peaks together, which isn't counted. A charged defect's own potential is counted, with no screening by free carriers or by a nearby defect of the other sign. The initial-state part is from the Kohn–Sham core level in the ground state, and the screening part is the rest, which is negative where the electrons screen the hole better than at the reference. The final state is the one that an SCF with a closed shell reached, and there are no satellites, widths or intensities. Few atoms lie beside a dilute defect, so a shift doesn't show that its peak could be seen. A small v is a vacancy.", "lab_check": "This method missed its lab check, whose mark was a mean miss of 25%. On 36 shifts of a host's atom with one or two known bonds changed, r²SCAN's mean miss was 0.63 eV, or 56% of the measured shifts' mean size (59% in HSE06 and 52% in PBEsol). Of the 34 that were measured at 0.3 eV or more, it gave 33 the right sign and 1 almost no shift, but it gave the smaller shift of Si–H in silicon the wrong sign. All are lines of O, C, Si, Ge or As, so no metal's line was checked, and none was measured at a lone defect in a bulk crystal. They are of the same bond at a surface, at an interface or in a film, where its strain, screening and charge differ. Our shift was too large in 13 of the 14 where our defect was charged (mostly O–H), and too small in 15 of the 22 where it was neutral. On 6 shifts between two forms of a guest, mostly in heavily doped or implanted samples, r²SCAN's mean miss was 2.55 eV (89%), with every sign right. Most of that miss is from two shifts in SiO₂ between forms of opposite charge, which it made about 2.5 times too large.", "known_error": "In our tests in r²SCAN, a cell about twice as large moved 35 shifts at 16 charged defects by a mean 0.02 eV (1.5% of their mean size) and at most 0.08, and 12 shifts at 6 neutral ones by a mean 0.04 eV (6%) and at most 0.15, at a deep defect in silicon. A cutoff of 600 eV with harder PAW files for the light elements moved 20 shifts by a mean 0.01 eV (0.7%). Like atoms' core levels in the perfect cells differ by up to 0.04 eV, and mostly by under 0.01, so a shift of under 0.1 eV means little. Searching 61 defects again, with three times the random moves, found a lower state at 7 of their 183 stable charges (4%).", "notes": ["In our tests on a few gas molecules, the frozen core of this PAW file for Al put two Al 2p shifts a mean 0.15 eV (12%) off all-electron ΔSCF's in PySCF."], "lines": [{"line": "Al 2p", "atom": "Al1", "which": "the defect's own Al", "neighbours_in_r²SCAN": "4 O at 1.82 to 1.91 Å and 1 N at 1.90 Å", "Bader_charge_in_r²SCAN_e": 2.48, "against": "the line of Al_Zr(-1) in the same crystal", "shift_eV": {"r²SCAN": -0.02, "HSE06": 0.0, "PBEsol": 0.01}, "agreement_between_methods": "The three methods agree that it's within 0.1 eV of zero. They span 0.03 eV.", "parts_in_r²SCAN_eV": {"initial_state": 0.0, "screening": -0.02}, "alignment_and_images_included_in_r²SCAN_eV": 0.48, "reference_sites_in_r²SCAN": [{"neighbours": "6 O at 1.86 to 2.14 Å", "Bader_charge_e": 2.52}]}, {"line": "N 1s", "atom": "N2", "which": "the defect's own N", "neighbours_in_r²SCAN": "2 O at 1.42 to 1.46 Å, 1 Al at 1.90 Å and 1 Zr at 2.45 Å", "Bader_charge_in_r²SCAN_e": -0.32, "against": "the line of N_O(-1) in the same crystal", "shift_eV": {"r²SCAN": 5.86, "HSE06": 5.93, "PBEsol": 5.59}, "agreement_between_methods": "The three methods agree on the sign. They span 0.34 eV, or 6% of their mean size.", "parts_in_r²SCAN_eV": {"initial_state": 5.05, "screening": 0.81}, "alignment_and_images_included_in_r²SCAN_eV": 0.38, "reference_sites_in_r²SCAN": [{"neighbours": "4 Zr at 2.11 to 2.19 Å and 4 O at 2.59 to 2.72 Å", "Bader_charge_e": -1.68}]}, {"line": "Zr 3d", "atom": "Zr9", "which": "the Zr whose bonds the defect changes most, or one of several such, which is on or near a site of its own, 2.2 Å from the nearest part of the defect", "neighbours_in_r²SCAN": "6 O at 2.03 to 2.25 Å and 1 N at 2.45 Å", "Bader_charge_in_r²SCAN_e": 2.61, "against": "the line of Zr in the perfect crystal", "shift_eV": {"r²SCAN": 0.28, "HSE06": 0.33, "PBEsol": 0.25}, "agreement_between_methods": "The three methods agree on the sign. They span 0.08 eV, or 28% of their mean size.", "parts_in_r²SCAN_eV": {"initial_state": 0.38, "screening": -0.1}, "alignment_and_images_included_in_r²SCAN_eV": 0.22, "reference_sites_in_r²SCAN": [{"neighbours": "7 O at 2.05 to 2.27 Å", "Bader_charge_e": 2.66}]}], "structure_in_r²SCAN": {"shape": "One Al lies 0.73 Å from a 7-fold site of Zr, with 4 O at 1.82 to 1.91 Å and 1 N at 1.90 Å. One N lies between the sites, with 2 O at 1.42 to 1.46 Å, 1 Al at 1.90 Å and 1 Zr at 2.45 Å. A 3-fold site of O is empty, 2.64 Å from the Al and 1.53 Å from the N. Those two atoms are 1.90 Å apart. The empty site of O is of kind 2 of 2, which has 3 Zr at 2.05 to 2.16 Å in the perfect crystal.", "largest_force_eV_per_Å": 0.03, "triplet_above_the_closed_shell_at_this_structure_and_k_point_eV": 3.83, "nearest_and_most_shifted_atoms": {"columns": "atom, x, y and z (Å from the defect's middle), Bader charge (e), and initial-state shift (eV; Al 2p, N 1s, O 1s and Zr 3d) from its own site in the perfect crystal, or for one of the defect's own atoms from its reference", "rows": ["Al1 1.407 -0.165 0.279 +2.48 +0.00", "N2 -0.379 -0.608 -0.179 -0.32 +5.05", "O3 -0.700 -1.635 0.753 -0.89 +1.76", "O4 -0.252 -1.219 -1.499 -0.90 +2.14", "O5 1.468 1.142 1.551 -1.45 +0.23", "O6 2.272 -1.400 -0.804 -1.46 +0.28", "O7 1.810 1.182 -0.987 -1.44 +0.28", "O8 1.815 -1.325 1.734 -1.45 +0.37", "Zr9 -1.831 0.030 -2.049 +2.61 +0.38", "Zr10 -2.318 2.432 0.706 +2.64 +0.49", "O11 -3.111 1.239 -0.908 -1.38 +0.73", "O12 -1.388 1.490 2.344 -1.30 +0.44", "O13 -0.569 1.520 -2.623 -1.31 +0.47", "O14 -0.474 3.289 0.810 -1.31 +0.44", "O15 -2.944 -1.475 -0.810 -1.34 +0.32", "O16 4.123 0.777 -0.100 -1.31 +0.29", "Zr17 1.192 -2.542 -2.442 +2.68 +0.52", "Zr18 0.286 -2.459 2.774 +2.67 +0.51", "O19 -3.307 3.838 1.838 -1.33 +0.64"]}, "references": {"Al_Zr(-1)": "One Al lies on a 7-fold site of Zr, with 6 O at 1.86 to 2.14 Å.", "N_O(-1)": "One N lies on a 4-fold site of O, with 4 Zr at 2.11 to 2.19 Å and 4 O at 2.59 to 2.72 Å. The site of O that holds N is of kind 1 of 2, which has 4 Zr at 2.15 to 2.27 Å in the perfect crystal."}, "primitive_cell_Å": ["5.1534 0.0000 -0.0098", "0.0000 5.2249 0.0000", "-0.8617 0.0000 5.2606"], "supercell_matrix": [[-1, -2, -1], [1, -2, 1], [-2, 1, 1]], "nearest_image_Å": 12.5}, "run_times": ["r²SCAN relaxation in VASP, with core levels and a triplet's single point, 3 runs (144 atoms): 720 to 980 s each on 16 vCPUs (AMD EPYC, Intel Xeon).", "r²SCAN relaxation of the perfect cell in VASP, with core levels and Bader charges (144 atoms): 405 s on 16 vCPUs (AMD EPYC).", "r²SCAN single point in VASP, and its Bader charges in critic2, 4 runs (144 atoms): 170 to 312 s each on 16 vCPUs (AMD EPYC).", "r²SCAN single points without a core hole and with each, in VASP, from a semilocal warm-up, 5 runs (144 atoms): 380 to 648 s each on 16 vCPUs (AMD EPYC).", "HSE06 single point without a core hole, in VASP, from a semilocal warm-up, 4 runs (144 atoms): 1,295 to 1,479 s each on 16 vCPUs (AMD EPYC).", "HSE06 single point with a core hole, in VASP, from a semilocal warm-up, 8 runs (144 atoms): 850 to 1,497 s each on 16 vCPUs (AMD EPYC, Intel Xeon).", "PBEsol single points without a core hole and with each, in VASP, from a semilocal warm-up, 5 runs (144 atoms): 235 to 589 s each on 16 vCPUs (AMD EPYC).", "PBEsol single point without a core hole, in VASP, from a semilocal warm-up (144 atoms): 140 s on 16 vCPUs (AMD EPYC)."]}